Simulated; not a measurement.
{"formula": "Ba2ZnCoO2Te2", "space_group": "P3m1", "property": "magnetic ordering temperature, exchange couplings and magnons", "method": {"name": "r²SCAN linear response, with a classical Monte Carlo", "program": "The DFT code and UppASD 6.0.2", "known_error": "On insulators it came within a fifth of the measured ordering temperature for 10 of 16 in our first test, but within a quarter for only 3 of 11 in a second, where it gave 0.5 to 5 times the measured one."}, "notes": ["These values belong to the calculated collinear order, which may well not be the real one, and another order would have others.", "The spins are turned slightly, with all the electrons free to relax, and the energy is mapped on E = −Σ J e·e over pairs of unit vectors, so a positive J favours parallel spins.", "The response is on a k-mesh of 24 points, with 332 empty bands and a smearing of 0.05 eV.", "The model leaves out anisotropy, which can hold a collinear order against a small gain.", "The Curie–Weiss temperature is much rougher than an ordering temperature, and can have the wrong sign where couplings compete.", "A coupling's neighbours are the number of such pairs that an atom of its first site has, on average.", "With the same couplings, quantum spins S would have mean-field and Curie–Weiss temperatures (S + 1)/S times as large as these classical ones.", "An element's sites are numbered as they come in the structure.", "The values leave out spin–orbit coupling.", "The remaining notes are on the crystal's structure and ground state.", "Without a U, the gap in r²SCAN+rVV10 of a compound with moments on an open d shell can be several times too narrow.", "r²SCAN+rVV10 can choose the wrong magnetic order, or give one to a crystal that really has none.", "r²SCAN puts the magnetic metals Cr, Fe and Co too low in energy beside many of their compounds, so this crystal's energy above the hull may be too high."], "caution": "Some of these results are doubtful; see the notes after them.", "values": {"neel_temperature_K": null, "mean_field_temperature_K": null, "curie_weiss_temperature_K": -172, "model_keeps_the_order": false, "magnon_bandwidth_meV": null, "mean_spins_with_what_they_induce_μB": {"Co": 2.87}, "chief_couplings": [{"pair": "Co–Co", "distance_Å": 4.29, "neighbours": 2, "spins": "opposed", "J_meV": -9.9}, {"pair": "Co–Co", "distance_Å": 4.29, "neighbours": 4, "spins": "half opposed", "J_meV": -5.3}, {"pair": "Co–Co", "distance_Å": 7.44, "neighbours": 4, "spins": "half opposed", "J_meV": -0.26}, {"pair": "Co–Co", "distance_Å": 7.44, "neighbours": 2, "spins": "parallel", "J_meV": 0.05}, {"pair": "Co–Co", "distance_Å": 8.59, "neighbours": 6, "spins": "67% opposed", "J_meV": -0.5}]}, "structure": {"cell": {"a": 4.293, "c": 12.559}, "sites": [["Ba", "1a", 0, 0, 0], ["Ba", "1b", "1/3", "2/3", 0.4944], ["Zn", "1c", "2/3", "1/3", 0.7021], ["Co", "1c", "2/3", "1/3", 0.2052], ["O", "1c", "2/3", "1/3", 0.0587], ["O", "1c", "2/3", "1/3", 0.5523], ["Te", "1a", 0, 0, 0.2797], ["Te", "1b", "1/3", "2/3", 0.785]], "relaxed_in": "r²SCAN+rVV10", "starting_structure": "a calculated one from the Open Quantum Materials Database"}, "ground_state": {"method": "r²SCAN+rVV10", "program": "dft", "energy_above_hull_meV_per_atom": 59, "magnetic_order": "antiferromagnetic"}, "notes_on_the_results": {"notes": ["In this calculation it is an insulator. The moment on O1 (0.15 μB) counts as induced, and not as a spin.", "All of one atom's couplings add up to: Co +25.6 meV. In such a sum each counts as positive where it favours this order. The model fades them out between 7 and 14 Å, and each sum is of the faded ones, though the chief couplings are given whole. Pairs that the crystal's symmetry relates have different couplings in this order, which no Heisenberg model on a rigid lattice would give. One cause may be that the order strains the cell, so that the pairs' lengths differ from those listed by up to 0.02 Å. The couplings are therefore averaged for all but the magnons, and then add up to: Co +14.2 meV. In the model, parallel spins lie 29 meV per spin above this order, with the structure held.", "Cooled in UppASD, the model ends in a spiral or canted state, 3.3 meV per spin below this order. That gain is 31.7% of the cooled state's energy. In that state the Co–Co pairs at 4.29 Å that are parallel in this order have a mean cosine of −0.50, and the Co–Co pairs at 4.29 Å that are opposed in this order have a mean cosine of −0.50.", "In a classical Monte Carlo (UppASD) the cooled state orders at 26 K, against 81 K in mean field. Since that state isn't the collinear order that was calculated, neither of its temperatures is given as a value. Couplings from small turns may not hold so far from the calculated order, so they suggest only that turning some spins would lower it. In one direction its order has next to no stiffness, since its layers or chains are hardly coupled or since couplings cancel, and a lone layer or chain of such spins never quite orders. So the Monte Carlo's figure is only an estimate: the temperature at which the order spreads across the finite sample that was simulated, or across one of its layers. Whether and where the real crystal orders would depend on its anisotropy and on quantum fluctuations, which are left out.", "The remaining notes are on the crystal's structure and ground state.", "A non-collinear magnetic order, of which none was calculated, is likely to be lower.", "In its magnetic order, a distortion shifts atoms by up to 0.01 Å, which is averaged out in the structure that is given."]}, "run_times": {"this_property": ["r²SCAN single point (32 atoms, 25 k-points, spin-polarised, light settings): 32 s on 16 vCPUs (AMD EPYC).", "r²SCAN single point with exchange couplings (32 atoms, 24 k-points, spin-polarised): 7.8 min on 32 vCPUs (AMD EPYC).", "UppASD, classical Heisenberg Monte Carlo temperature scan with the model's ground state and spin waves (4 spins and 100 couplings per cell, supercells of some thousands of spins): 1.8 min on 16 vCPUs (AMD EPYC).", "Together these used 4.8 vCPU-hours."]}}